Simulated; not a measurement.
{"formula": "La6NiSn2", "space_group": "Fm-3m", "property": "relaxed structure and formation energy", "method": {"name": "r²SCAN", "program": "dft", "known_error": "On alloys and other crystals with few anions or none in our tests, it missed measured formation enthalpies by 0.05 eV per atom and volumes by 1.5% on average. Its competing phases and elements may have used any of our builds. Put on one zero, their energies agreed within 0.13 meV per atom in nine of ten, but about one magnetic run in fifty ended in another state."}, "notes": ["A learned potential took the relaxation's first steps, and DFT finished it. No distortion of lower symmetry was looked for, except any that an order of spins or orbitals brings, so the crystal may be unstable against one.", "The values with spin–orbit coupling rest on a further run, with no atom moved. All the others leave it out.", "The hull is built from a list of measured and predicted phases of these elements, in the same method. Most of those were relaxed by a learned potential and then loosely by DFT, which in a few left the potential's cell as it was.", "In our tests the cohesive energies of 22 transition metals missed by 0.4 eV per atom on average, and a compound carries its elements' errors in proportion.", "The states at the Fermi level are averaged over about 0.1 eV.", "The formation energy is relative to double hcp La, ferromagnetic fcc Ni and grey Sn.", "r²SCAN puts grey tin, the reference for Sn, about 0.1 eV per atom too far below white tin, the metal (against the real difference in Mehl et al., arXiv:2010.07168). So a metal's formation energy can be about 0.1 eV too high for each Sn atom, as our fit to measured intermetallics also finds, with a wide scatter. That changes its energy above the hull only where elemental Sn is a competing phase."], "caution": "Some of these results are doubtful; see the notes after them.", "structure": {"cell": {"a": 10.376}, "sites": [["La", "24e", 0.2564, 0, 0], ["Ni", "4a", 0, 0, 0], ["Sn", "8c", 0.25, 0.25, 0.25]], "relaxed_in": "r²SCAN", "before_relaxation": {"source": "a calculated one from the Alexandria database", "space_group": "Fm-3m", "cell": {"a": 10.389}, "sites": [["La", "24e", 0.2574, 0, 0], ["Ni", "4a", 0, 0, 0], ["Sn", "8c", 0.25, 0.25, 0.25]]}}, "values": {"formation_energy_eV_per_atom": -0.513, "energy_above_hull_meV_per_atom": 60, "cohesive_energy_eV_per_atom": 4.38, "band_gap_eV": 0.0, "states_at_fermi_level_per_eV_per_atom": 0.87, "unenhanced_sommerfeld_coefficient_mJ_per_K2_per_mol_of_atoms": 2.04, "density_g_per_cm3": 6.72, "volume_Å3_per_atom": 31.03, "magnetic_order": "none", "formation_energy_with_spin_orbit_eV_per_atom": -0.513, "band_gap_with_spin_orbit_eV": 0.0, "states_at_fermi_level_with_spin_orbit_per_eV_per_atom": 0.87, "dimensions_of_bonding": 3, "is_polar": false, "nearest_neighbours_Å": {"La–Ni": 2.66, "La–Sn": 3.67}, "neighbours": {"La": "1 Ni at 2.66 Å, 8 La (4 at 3.57 and 4 at 3.76 Å) and 4 Sn at 3.67 Å", "Ni": "6 La at 2.66 Å [octahedron]", "Sn": "12 La at 3.67 Å [cuboctahedron]"}, "lowest_mixture_of_other_formulas": [{"formula": "La5NiSn2", "space_group": "Pbam", "share_of_atoms": 0.889, "formation_energy_eV_per_atom": -0.645, "structure_is_by_analogy": true}, {"formula": "La", "share_of_atoms": 0.111}], "energy_above_that_mixture_meV_per_atom": 60}, "notes_on_the_results": {"notes": ["Another structure of this formula, one from Alexandria in space group P-62m, lies 33 meV per atom below the crystal. That structure has a formation energy of −0.547 eV per atom and 31.3 Å³ per atom, and is listed with 9 atoms in its primitive cell. On its own mesh of k-points, that structure's gap is zero in r²SCAN.", "No lower state came from starting with parallel or opposed spins. The first, coarse run had moments, which died in the relaxation."]}, "run_times": {"relaxation_and_ground_state": ["The learned potential PET-OMat, first guess at the structure, which DFT may not use (9 atoms): 10 s on 4 vCPUs (AMD EPYC).", "r²SCAN single point, 9 runs (9 atoms): from 15 s to 95 s (both of those: 5×5×5 k-mesh, spin-polarised, light settings) on 4 vCPUs (Intel Xeon), summing to 6.7 min.", "r²SCAN single point, 2 runs (18 atoms, 64 k-points, spin-polarised, light settings): 16 to 19 s each on 16 vCPUs (Intel Xeon).", "r²SCAN relaxation (9 atoms, 5×5×5 k-mesh, spin-polarised, 4 steps): 11 s on 16 vCPUs (Intel Xeon).", "r²SCAN single point with band energies (9 atoms, 6×6×6 k-mesh, bands at 47 k-points): 40 s on 4 vCPUs (Intel Xeon).", "r²SCAN single point with density of states (9 atoms, 4×4×4 k-mesh, 8×8×8 k-mesh for the density of states): 30 s on 4 vCPUs (Intel Xeon).", "r²SCAN+SOC single point with density of states (9 atoms, 4×4×4 k-mesh, 8×8×8 k-mesh for the density of states): 25 s on 16 vCPUs (Intel Xeon).", "Together these used 51 vCPU-minutes."]}}